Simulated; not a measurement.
{"formula": "Pd2In3", "space_group": "P-3m1", "property": "phonon-limited electrical resistivity", "method": {"name": "Harmonic phonons and their coupling to the electrons by linear response in r²SCAN, without spin–orbit coupling, and then the Boltzmann equation, whose result our own script scales to the converged plasma energy", "program": "dft", "known_error": "In our tests it gave 0.35 to 1.6 times the measured resistivities of 37 compounds, and typically 0.85 times."}, "notes": ["The mesh of phonons stands for a supercell 11 Å wide. The electrons' smearing of 0.4 eV, with which the phonons were calculated, can hide a weak charge-density wave. For the sums over the Fermi surface, the phonons and their coupling were interpolated onto a much denser mesh.", "The resistivity that is given without an axis is the inverse of the conductivity's mean over directions, the mean free path is a mean too, and the plasma energy a root mean square.", "The wire is a square one along the best of three directions at right angles, whose walls scatter every electron diffusely. Wires in other directions may differ: in our two tests on cubic metals, they gave up to 7% more in NiAl, and about twice as much in ReO₃.", "In our tests on 20 superconductors, λ in r²SCAN was typically 1.5 times the value inferred from experiment."], "caution": "Some of these results are doubtful; see the notes after them.", "values": {"resistivity_300K_microohm_cm": 8.8, "resistivity_by_axis_300K_microohm_cm": {"a": 7.8, "c": 12}, "resistivity_rise_300K_percent_per_K": 0.35, "resistivity_77K_microohm_cm": 1.7, "resistivity_of_8nm_wire_along_best_of_three_axes_300K_microohm_cm": 21, "current_weighted_mean_free_path_300K_nm": 18, "drude_lifetime_300K_fs": 17, "electronic_thermal_conductivity_by_wiedemann_franz_300K_W_per_m_K": 84, "plasma_energy_eV": 5.8, "plasma_energy_by_axis_eV": {"a": 6.2, "c": 4.9}, "root_mean_square_fermi_speed_1e6_m_per_s": 0.98, "states_of_both_spins_at_fermi_level_per_eV_per_atom": 0.27, "electron_phonon_coupling_lambda": 0.25, "transport_electron_phonon_coupling": 0.25, "phonon_energy_below_which_half_of_the_transport_coupling_lies_meV": 12, "phonon_energy_below_which_half_of_the_resistivity_at_77K_lies_meV": 11}, "structure": {"cell": {"a": 4.562, "c": 5.536}, "sites": [["Pd", "2d", "1/3", "2/3", 0.149], ["In", "1a", 0, 0, 0], ["In", "2d", "1/3", "2/3", 0.6443]], "relaxed_in": "r²SCAN", "starting_structure": "a calculated one from the Materials Project"}, "ground_state": {"method": "r²SCAN", "program": "dft", "energy_above_hull_meV_per_atom": 0, "magnetic_order": "none"}, "notes_on_the_results": {"notes": ["In μΩ cm, the resistivity is 1207 times the transport coupling, λ_tr, over the square of the plasma energy in eV, times 0.98 for how fully 300 K excites the phonons, and times 0.99 for the rest: the current favours the states that scatter least, and the bands change within kT of the Fermi level. The rise with temperature and the value at 77 K are by Ziman's formula, which at 77 K lay 10 to 80% above the full Boltzmann equation in our tests.", "The mean free path isn't scaled to the converged plasma energy, and its convergence with the mesh for the Fermi surface wasn't checked. With an eighth of the points on the mesh for the Fermi surface, the resistivity comes out within 1%, and the wire's differs by under 1%. The full mesh's density of states is within 3% of the converged one. The phonons' own mesh wasn't refined. At q = (0.5, 0, 0) and q = (0.5, 0, 0.5) in the reciprocal axes of the cell that is given, where a distortion would double the primitive cell, the phonons are merely interpolated, so an instability there could be missed."]}, "run_times": {"this_property": ["r²SCAN single point, 2 runs (5 atoms): 6 s (972 k-points) and 7 s (100 k-points) on 4 vCPUs.", "r²SCAN relaxation, 2 runs (5 atoms): 11 s (448 k-points, 5 steps) and 15 s (972 k-points, 4 steps) on 4 vCPUs (Intel Xeon).", "r²SCAN DFPT electron–phonon coupling with its ground state, Boltzmann resistivity and Eliashberg equations (5 atoms, 486 k-points, 18-point q-mesh, 9,216-point fine k- and q-mesh): 5.6 min on 60 vCPUs (Intel Xeon).", "Together these used 5.7 vCPU-hours."]}}